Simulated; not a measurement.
{"formula": "C12H30Cl3CoN6", "space_group": "R-3", "property": "relaxed structure and formation energy", "method": {"name": "r²SCAN+rVV10", "program": "dft", "known_error": "On molecular and organic crystals with hydrogen in our tests, none with a Hubbard U, it put 14 formation energies 0.1 eV per atom below their measured enthalpies, and made volumes 5% too small, on average. Its competing phases and elements may have used any of our builds. Put on one zero, their energies agreed within 0.13 meV per atom in nine of ten, but about one magnetic run in fifty ended in another state."}, "notes": ["The hull is built from a list of measured and predicted phases of these elements, in the same method. Most of those were relaxed by a learned potential and then loosely by DFT, which in a few left the potential's cell as it was.", "In our tests the cohesive energies of 22 transition metals missed by 0.4 eV per atom on average, and a compound carries its elements' errors in proportion.", "The formation energy leaves out zero-point energy, which matters with so much hydrogen, and in our tests those of compounds rich in N–H bonds lay 0.06 to 0.19 eV per atom below their measured enthalpies.", "The cohesive energy is relative to free atoms, and not to free molecules.", "An organic compound can lie far above the hull and still keep, since its bonds change only over high barriers.", "The groups are judged by their atoms' distances, and leave out bonds to metals.", "A label such as H1 counts that element's sites, in the structure's order.", "The formation energy is relative to N₂ molecules, H₂ molecules, ferromagnetic fcc Co (lower in r²SCAN+rVV10 than its usual form), graphite and Cl₂ molecules.", "Our list of phases has no other structure of this formula, so none was compared.", "In a crystal of molecules, the gap in r²SCAN+rVV10 was typically 35 to 45% narrower than by G₀W₀ in our tests."], "caution": "Some of these results are doubtful; see the notes after them.", "values": {"formation_energy_eV_per_atom": -0.262, "energy_above_hull_meV_per_atom": 122, "cohesive_energy_eV_per_atom": 4.11, "band_gap_eV": 2.62, "gap_is_direct": true, "least_direct_gap_eV": 2.62, "density_g_per_cm3": 1.61, "volume_Å3_per_atom": 8.4, "magnetic_order": "none", "covalent_groups_of_non_metals_per_formula_unit": {"C12H30N6": 1}, "dimensions_of_bonding": 0, "is_polar": false, "nearest_neighbours_Å": {"N–H": 1.03, "H–C": 1.09, "N–Co": 1.99, "H–Cl": 2.26}, "neighbours": {"N": "1 H at 1.03 Å, 2 C at 1.48 and 1.50 Å (C–N–C 111°) and 1 Co at 1.99 Å", "H1, H2, H3 and H4": "1 C at 1.09 Å", "H5": "1 N at 1.03 Å, facing 1 Cl at 2.26 Å (N–H···Cl 143°)", "Co": "6 N at 1.99 Å [CoN₆ octahedron, angles 84 to 96°]", "C1 and C2": "2 H at 1.09 Å (107° apart), 1 N at 1.48 to 1.50 Å and 1 C at 1.51 Å (N–C–C 107 to 109°)", "Cl1": "6 H at 3.09 Å", "Cl2": "3 H at 2.26 Å"}, "lowest_mixture_of_other_formulas": [{"formula": "NH4Cl", "space_group": "P-43m", "share_of_atoms": 0.346, "formation_energy_eV_per_atom": -0.706, "structure_is_from": "the Materials Project"}, {"formula": "NH3", "space_group": "P2_13", "share_of_atoms": 0.231, "formation_energy_eV_per_atom": -0.365, "structure_is_from": "the Materials Project"}, {"formula": "CH4", "space_group": "I-43m", "share_of_atoms": 0.216, "formation_energy_eV_per_atom": -0.258, "structure_is_from": "the Materials Project"}, {"formula": "C", "share_of_atoms": 0.188}, {"formula": "Co", "share_of_atoms": 0.019}], "energy_above_that_mixture_meV_per_atom": 122}, "structure": {"cell": {"a": 9.018, "c": 18.615}, "sites": [["N", "18f", 0.1004, 0.2184, 0.9455], ["H", "18f", 0.0171, 0.7544, 0.2568], ["H", "18f", -0.0069, 0.2783, 0.6131], ["H", "18f", 0.0263, 0.8304, 0.691], ["H", "18f", 0.0135, 0.4504, 0.7581], ["H", "18f", 0.0583, 0.1907, 0.8934], ["Co", "3a", 0, 0, 0], ["C", "18f", -0.0081, 0.3792, 0.6451], ["C", "18f", 0.0027, 0.7117, 0.9449], ["Cl", "3b", 0, 0, 0.5], ["Cl", "6c", 0, 0, 0.1961]], "relaxed_in": "r²SCAN+rVV10", "before_relaxation": {"source": "a measured one from the Crystallography Open Database", "space_group": "R-3", "cell": {"a": 9.254, "c": 16.703}, "sites": [["N", "18f", 0.0935, 0.2137, 0.939], ["H", "18f", 0.0003, 0.7436, 0.2513], ["H", "18f", 0.0068, 0.2871, 0.6103], ["H", "18f", 0.0191, 0.8036, 0.6939], ["H", "18f", 0.0218, 0.4386, 0.764], ["H", "18f", 0.06, 0.1903, 0.8871], ["Co", "3a", 0, 0, 0], ["C", "18f", 0.003, 0.3782, 0.6413], ["C", "18f", 0.0136, 0.7218, 0.9395], ["Cl", "3b", 0, 0, 0.5], ["Cl", "6c", 0, 0, 0.2238]]}}, "measured": ["Measured at an unlisted temperature: a = 9.254 Å and c = 16.703 Å (Morooka et al., Acta Crystallographica B, 1992; COD 2100791). The relaxed volume is 5.8% larger. In the measured cell, the relaxed fractional coordinates put the farthest atom 0.46 Å from its measured place."], "notes_on_the_results": {"notes": ["DFT reaches this structure both by itself and after a learned potential has taken the relaxation's first steps. No distortion of lower symmetry was looked for, except any that an order of spins or orbitals brings, so the crystal may be unstable against one.", "The crystal's relaxation moved far from the starting structure.", "Its volume ends 6% larger and its cell's c ends 11% longer than in the measured structure from which it began, which is beyond the usual error.", "The strongest bonds, judged by their lengths, form separate CoC₁₂N₆H₃₀ groups and single Cl atoms, and the shortest contact between those is H–Cl at 2.26 Å. Between atoms other than H it is N–Cl at 3.14 Å.", "No moments survive from a start with parallel spins.", "The band gap is direct, at the zone-boundary point k = (0, 0.5, 1). Here k is in the reciprocal axes of the conventional cell."]}, "run_times": {"relaxation_and_ground_state": ["The learned potential PET-OMat, first guess at the structure, which DFT may not use (52 atoms): 18 s on 4 vCPUs (AMD EPYC).", "r²SCAN+rVV10 single point, 4 runs (52 atoms, 3×3×3 k-mesh, spin-polarised): 9 to 11 s each on 16 vCPUs (AMD EPYC), summing to 39 s.", "r²SCAN+rVV10 relaxation, 4 runs (52 atoms): from 11 s (3×3×3 k-mesh, 5 steps) to 19 s (3×3×3 k-mesh, 10 steps) on 16 vCPUs (AMD EPYC), summing to 55 s.", "r²SCAN+rVV10 single point with band energies, 2 runs (52 atoms, 3×3×3 k-mesh): 12 s (bands at 40 k-points) and 13 s (bands at 43 k-points) on 16 vCPUs (AMD EPYC).", "Together these used 33 vCPU-minutes."]}}